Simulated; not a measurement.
{"formula": "SrPdBi", "space_group": "Pnma", "property": "dilute substitutional solute", "of": {"solute": "Si"}, "method": {"name": "r²SCAN+rVV10 supercell, relaxed in a fixed cell and corrected for its strain", "program": "dft", "known_error": "In pure non-magnetic metals, plain r²SCAN missed 22 measured heats of solution by 0.13 eV on average and up to 0.5, 32 changes of volume by 0.6 Å³ and up to 3.8, with transition metals' the worst, and 18 bindings with a vacancy by 0.07 eV and up to 0.2, and all three heats at saturation were 0.3 to 0.7 eV too high; no compound was checked."}, "notes": ["One atom of Si took the place of one of Bi or Pd or Sr in a supercell of 48 atoms that repeats every 11.4 Å, and the atoms were relaxed in the fixed cell. Each of three unlike sites was calculated.", "The values leave out spin–orbit coupling."], "caution": "The crystal's structure or ground state is in some doubt; see the notes after the results.", "structure": {"cell": {"a": 7.855, "b": 4.838, "c": 8.201}, "sites": [["Sr", "4c", 0.0098, 0.25, 0.1997], ["Pd", "4c", 0.3126, 0.25, 0.9181], ["Bi", "4c", 0.19, 0.25, 0.5915]], "relaxed_in": "r²SCAN+rVV10", "starting_structure": "a calculated one from the Open Quantum Materials Database"}, "values": {"replaces": "Bi", "heat_of_solution_from_its_element_eV": -0.47, "chemical_potential_of_the_replaced_atom_for_that_heat_from_its_element_eV": -0.84, "heat_of_solution_at_saturation_eV": 1.11, "change_of_volume_Å3_per_solute_atom": -10.1}, "ground_state": {"method": "r²SCAN+rVV10", "program": "dft", "energy_above_hull_meV_per_atom": 0, "magnetic_order": "none"}, "notes_on_the_results": {"notes": ["Its heat of solution on Bi is −0.47 eV, counted from Si (space group Fd-3m), so dissolving it gives off heat. That is for the growth of the host that favours the solute most, with a chemical potential, counted from the element at 0 K, of −0.84 eV for Bi, in equilibrium with solid SrPd₂ from the Materials Project and solid Sr₃PdBi₂ from Alexandria. The heat would be 0.96 eV on Pd and 1.61 eV on Sr, in the growth that favours each. So those differences needn't be site preferences. The Si prefers the site of Bi to that of Pd by 1.58 eV where the host is grown poorest in Bi, the site of Bi to that of Pd by 0.83 eV where it is poorest in Pd, and the site of Bi to that of Pd by 0.81 eV where it is poorest in Sr. At saturation the heat on Bi is 1.11 eV, with chemical potentials, counted from the elements at 0 K, of −1.28 eV for Si and −0.55 eV for Bi, in equilibrium with solid Pd₂Si from the Materials Project, solid Sr₄Bi₃ (structure by analogy) and solid Sr₃Pd₂₀Si₆ from Alexandria. That heat depends on how stable solid Sr₄Bi₃ and solid Sr₃Pd₂₀Si₆ really are, for which only a predicted structure was used. The higher the heat at saturation, the less dissolves.", "With the Si on Bi, relaxing moves the nearest atoms: 4 Pd by 0.37 to 0.62 Å inwards; 2 Sr by 0.02 Å outwards. The Si ends 0.08 Å off the site, and as nearest neighbours has 4 Pd at 2.40 Å and 2 Sr at 3.36 Å. By the cell's stress and the host's bulk modulus, each atom of Si would shrink the crystal by 10.1 Å³, or 39% of a mean atom's volume. For the fixed cell's strain, 0.01 eV has been taken off its energy there. This state has no moments, and no run started with one on the solute.", "On Pd the Si would change the volume by +5.1 Å³, and has 4 Bi at 2.82 to 2.87 Å and 3 Sr at 3.33 to 3.47 Å. On Sr it would change the volume by +2.3 Å³, ends 0.92 Å off the site, and has 3 Pd at 2.37 Å.", "No site between the atoms was calculated. Each cell was relaxed again after the Si had been pushed 0.3 Å off its place, so that no symmetry could hold it. That gained no more than 0.02 eV. A lower form may still have been missed. Zero-point motion and the entropy of vibrations are left out.", "The remaining notes are on the crystal's structure and ground state.", "Learned potentials relaxed some other structures of this formula and put them higher, and DFT didn't calculate them, so one may still be lower."]}, "run_times": {"this_property": ["Choice of a supercell: 2 s on 16 vCPUs (AMD EPYC).", "r²SCAN+rVV10 single point, 9 runs: from 23 s (12 atoms, 500 k-points) to 9.2 min (48 atoms, 5×5×5 k-mesh) on 16 vCPUs, summing to 21 min.", "r²SCAN+rVV10 relaxation in a fixed cell, 9 runs (48 atoms, 16 k-points): from 51 s (5 steps) to 1.8 min (12 steps) on 16 vCPUs (Intel Xeon), summing to 12 min.", "Together these used 8.6 vCPU-hours.", "Its runs, timed or not, include those on the perfect crystal, but not any shared ones behind its elements' energies and its competing phases."]}}